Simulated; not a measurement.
{"formula": "Fe2Pt3Au", "space_group": "P4/mmm", "property": "magnetic ground state among collinear orders", "method": {"name": "r²SCAN", "program": "dft", "known_error": "On metals of V to Ni other than oxides and halides in our tests, it told rightly whether a magnet has a net moment or is an antiferromagnet in 82 of 96, made strong magnets' net moments 14% too large on average, and gave moments to 13 of 22 that have no magnetic order. Its competing phases and elements may have used any of our builds. Put on one zero, their energies agreed within 0.13 meV per atom in nine of ten, but about one magnetic run in fifty ended in another state."}, "notes": ["The moments are spins alone, and a site's is that within a sphere whose radius is about 0.4 of its atom's shortest bond.", "A label such as Pt1 counts that element's sites, in the structure's order.", "The values with spin–orbit coupling rest on a further run, with no atom moved and the spins started along c. All the others leave it out.", "Moments that are too large can reverse the polarisation's sign, as they do in iron.", "r²SCAN puts the magnetic metals Cr, Fe and Co too low in energy beside many of their compounds, so one that has been made can seem unstable, most of all where that element is among its competing phases.", "In our tests r²SCAN made most magnetic metals' net moments too large, a few by over half. A weak moment can be several times too large, and even a large one may not be real."], "caution": "Some of these results are doubtful; see the notes after them.", "values": {"magnetic_order": "ferromagnetic", "kind_of_order_is_decided_in_this_method": false, "net_moment_μB_per_formula_unit": 7.48, "magnetisation_T": 0.98, "site_moments_μB": {"Fe": 3.33, "Pt1": 0.44, "Pt2": 0.31}, "spin_polarisation_at_fermi_level_percent": -54, "with_spin_orbit": {"sizes_of_spin_moments_μB": {"Fe": 3.31, "Pt": {"from": 0.28, "to": 0.42}}, "net_spin_moment_μB_per_formula_unit": 7.33}, "without_it_on_the_same_k_points": {"sizes_of_spin_moments_μB": {"Fe": 3.32, "Pt": {"from": 0.29, "to": 0.43}}, "net_spin_moment_μB_per_formula_unit": 7.4}, "list_of_orders": [{"order": "spins opposed in none of the Fe–Fe pairs at 2.77 Å, all at 3.68 Å and none at 7.87 Å", "energy_meV_per_magnetic_atom": -1.0}, {"order": "parallel spins", "energy_meV_per_magnetic_atom": 0}, {"order": "spins opposed in none of the Fe–Fe pairs at 2.77 Å, all at 3.68 Å and all at 7.87 Å", "energy_meV_per_magnetic_atom": 3.5}, {"order": "spins opposed in none of the Fe–Fe pairs at 2.77 Å, none at 3.68 Å and all at 7.87 Å", "energy_meV_per_magnetic_atom": 9.6}, {"order": "spins opposed in all of the Fe–Fe pairs at 2.77 Å, all at 3.68 Å and all at 7.87 Å", "energy_meV_per_magnetic_atom": 35}]}, "structure": {"cell": {"a": 2.77, "c": 11.553}, "sites": [["Fe", "2g", 0, 0, 0.1595], ["Pt", "1c", 0.5, 0.5, 0], ["Pt", "2h", 0.5, 0.5, 0.3117], ["Au", "1b", 0, 0, 0.5]], "relaxed_in": "r²SCAN", "starting_structure": "a calculated one from the Alexandria database"}, "ground_state": {"method": "r²SCAN", "program": "dft", "energy_above_hull_meV_per_atom": 31}, "notes_on_the_results": {"notes": ["By their coarse meshes of k-points, the list's energies can be several meV off.", "The polarisation is averaged over about 0.1 eV, and is negative since it favours the minority spin.", "The magnetic order is undecided, since the lowest states are too close to rank with confidence. One of them has opposed spins and no net moment, and the values are for another.", "This is the lowest state found from 16 collinear starts. The list's distances and energies, per Fe, are from rougher runs with fewer k-points, on the structure relaxed from parallel spins. With the two compared states relaxed and with the full k-points, the best other state lies within 0.1 meV per Fe of it. The list leaves out further states, from +46 up."]}}